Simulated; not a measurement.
{"formula": "FeGa3", "space_group": "P4_2/mnm", "property": "the gap and the moments in a hybrid functional", "method": {"name": "a hybrid functional, starting from the crystal as relaxed in r²SCAN", "program": "dft", "settings": {"hybrid": "r2SCAN0"}, "run_in": "r²SCAN0", "as_run": ["The DFT code calculated the crystal as relaxed in r²SCAN, with no atom moved, in r²SCAN0, which has 25% exact exchange at every range, with the rest of exchange and correlation from r²SCAN."], "in_general": "Bands and any moments are made self-consistent in the hybrid from the ground state's magnetic order, with atoms held and without spin–orbit coupling. The less a crystal screens, the more exact exchange it needs. In our tests against 125 nonmagnetic solids' measured gaps, HSE06 was mostly nearer where PBE0 gave under 5 eV, which averaged 0.5 too wide. PBE0 was nearer above. Beyond 6.5 eV both fell short. The DFT code gives the levels and the moments, and our own scripts find the band edges among them."}, "notes": ["The DFT code calculated the crystal as relaxed in r²SCAN, with no atom moved, in r²SCAN0, which has 25% exact exchange at every range, with the rest of exchange and correlation from r²SCAN."], "values": {"band_gap_by_r²SCAN0_in_eV": 1.77}, "structure": {"cell": {"a": 6.185, "c": 6.495}, "sites": [["Fe", "4f", 0.157, 0.157, 0], ["Ga", "4c", 0, 0.5, 0], ["Ga", "8j", 0.3447, 0.3447, 0.2637]], "relaxed_in": "r²SCAN", "starting_structure": "a measured one from the Crystallography Open Database"}, "notes_on_the_results": {"notes": ["Band gap (r²SCAN0): 1.77 eV, indirect, from A to a point near k = (0, 0, 0.39). The least direct gap is 2.32 eV, at Γ. r²SCAN's own gap is 0.61 eV, and its least direct gap is 0.89 eV. Here k is in the reciprocal axes of the conventional cell."]}, "run_times": {"this_calculation": ["r²SCAN0 single point (16 atoms, 54 k-points): 52 s on 16 vCPUs (AMD EPYC).", "r²SCAN0 single point with band energies (16 atoms, 54 k-points, bands at 6 k-points): 1.9 min on 16 vCPUs (AMD EPYC).", "Together these used 44 vCPU-minutes."]}}